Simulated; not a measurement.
{"formula": "YbCd6", "space_group": "I23", "property": "relaxed structure and ground state", "method": {"name": "revPBE", "program": "dft", "in_general": "The crystal is relaxed with density functional theory in a plane-wave PAW code, using revPBE, a GGA functional, with spin. DFT starts from a learned potential's guess (PET-MAD or PET-OMat) where that lies near the starting structure, and from the starting structure too where the guess goes far. A few collinear magnetic orders are tried wherever a moment survives, and the relaxation keeps the starting symmetry unless such an order lowers it. All this is at 0 K, for perfectly ordered crystals, without zero-point energy, spin–orbit coupling, a Hubbard U or long-range dispersion forces.", "caveats": ["In the real crystal, the Cd₄ tetrahedron at the centre of each cluster takes several orientations at random. Here they all have the same idealised one, with corners on the threefold axes."]}, "notes": ["Yb's 4f electrons are in the valence. Functionals often place such levels poorly, and we haven't tested revPBE on them."], "structure": {"cell": {"a": 16.026}, "sites": [["Yb", "24f", -0.0017, 0.1881, 0.3011], ["Cd", "24f", 0, 0.2386, 0.0929], ["Cd", "8c", 0.4341, 0.4341, 0.4341], ["Cd", "24f", 0.2005, 0.1172, 0.3394], ["Cd", "8c", 0.1575, 0.1575, 0.1575], ["Cd", "24f", -0.0013, 0.404, 0.3455], ["Cd", "12d", 0.4061, 0, 0], ["Cd", "8c", 0.8283, 0.8283, 0.8283], ["Cd", "24f", 0.7993, 0.8843, 0.6552], ["Cd", "12e", 0.1897, 0, 0.5]], "relaxed_in": "revPBE", "starting_structure": "one of 1971 from the Crystallography Open Database, in which we moved one misplaced Cd site", "before_relaxation": {"space_group": "I23", "cell": {"a": 15.638}, "sites": [["Yb", "24f", 0, 0.1879, 0.3014], ["Cd", "24f", 0, 0.2305, 0.0914], ["Cd", "8c", 0.43, 0.43, 0.43], ["Cd", "24f", 0.201, 0.114, 0.3434], ["Cd", "8c", 0.1645, 0.1645, 0.1645], ["Cd", "24f", 0, 0.4055, 0.3488], ["Cd", "12d", 0.4065, 0, 0], ["Cd", "8c", 0.8355, 0.8355, 0.8355], ["Cd", "24f", 0.799, 0.886, 0.6566], ["Cd", "12e", 0.1956, 0, 0.5]]}}, "values": {"volume_Å3_per_atom": 24.5, "density_g_per_cm3": 8.21, "formation_energy_eV_per_atom": -0.183, "band_gap_eV": 0.0, "magnetic_order": "none"}, "notes_on_the_results": {"notes": ["Relaxed YbCd₆: space group I23, 84 atoms in the primitive cell, 24.50 Å³ per atom, 8.21 g/cm³", "Neighbours: Yb has 16 Cd at 3.36 to 3.74 Å. Cd1, Cd7 and Cd8 have 7 Cd at 2.94 to 3.21 Å and 3 Yb at 3.36 to 3.52 Å. Cd2 has 7 Cd (1 at 2.94 and 6 at 2.99 Å). Cd3 has 7 Cd at 3.02 to 3.19 Å and 3 Yb (1 at 3.37, 1 at 3.48 and 1 at 3.49 Å). Cd4 has 6 Cd (3 at 3.02 and 3 at 3.06 Å) and 3 Yb at 3.47 Å. Cd5 has 9 Cd at 2.90 to 3.29 Å and 3 Yb (1 at 3.53, 1 at 3.57 and 1 at 3.59 Å) [icosahedron]. Cd6 has 9 Cd at 3.01 to 3.39 Å and 2 Yb at 3.45 Å. Cd9 has 10 Cd at 2.90 to 3.39 Å and 2 Yb at 3.74 Å [icosahedron].", "DFT ends in this structure both from the starting structure and from a learned potential's guess.", "Formation energy: −0.183 eV per atom, from fcc Yb (space group Fm-3m) and hcp Cd (space group P6_3/mmc).", "Magnetism: no moments. No lower state came from starting with parallel spins.", "Band gap (revPBE): none, so it is a metal. The density of states at the Fermi level, averaged over about 0.1 eV, is 0.52 per eV per atom."]}, "run_times": {"this_calculation": ["The learned potential PET-MAD, first guess at the structure, which DFT may not use (84 atoms): 17 s on 4 vCPUs (AMD EPYC).", "revPBE single point, 5 runs (84 atoms): from 2.2 min (3×3×3 k-mesh, light settings) to 13 min (3×3×3 k-mesh, spin-polarised, light settings) on 16 vCPUs (AMD EPYC), summing to 30 min.", "revPBE relaxation, 2 runs (84 atoms): 5.6 min (2×2×2 k-mesh, 6 steps) and 17 min (3×3×3 k-mesh, 5 steps) on 16 vCPUs (AMD EPYC).", "revPBE single point with band energies (84 atoms, 3×3×3 k-mesh, bands at 25 k-points): 31 min on 16 vCPUs (AMD EPYC).", "Together these used 23 vCPU-hours."]}}